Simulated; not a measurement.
{"formula": "SrLa2Sn2", "space_group": "P4/mbm", "property": "Bader charges", "method": {"name": "r²SCAN, with Bader's analysis of the density", "program": "our DFT code", "known_error": "In our tests on over 100 crystals, our DFT code's and VASP's mean charges of an element differed by 0.01 e in the median, and by about 0.3 e at most, in perchlorates, where our DFT code's match a calculation with all the electrons."}, "notes": ["A Bader charge is not an oxidation state: in a salt it's usually smaller, and in an alloy it also counts how the atoms share the space.", "Our own script averages the atoms' charges, and gives any maximum of the density on a bond between two like atoms of a non-metal or metalloid to those atoms.", "Electrons between the atoms, as in an electride, count as an atom's unless the density has a maximum there.", "The values leave out spin–orbit coupling."], "structure": {"cell": {"a": 9.061, "c": 4.215}, "sites": [["Sr", "2a", 0, 0, 0], ["La", "4h", 0.1327, 0.6327, 0.5], ["Sn", "4g", 0.333, 0.833, 0]], "relaxed_in": "r²SCAN", "starting_structure": "a calculated one from the Alexandria database"}, "values": {"mean_charges_e": {"Sr": 1.2, "La": 1.26, "Sn": -1.86}, "mean_basin_volumes_Å3": {"Sr": 25.0, "La": 27.6, "Sn": 46.5}}, "ground_state": {"method": "r²SCAN", "program": "our DFT code", "energy_above_hull_meV_per_atom": 105, "magnetic_order": "none"}, "run_times": {"this_property": ["Our DFT code, r²SCAN single point with Bader charges (10 atoms, 252 k-points): 53 s on 4 vCPUs (Intel Xeon)."]}}